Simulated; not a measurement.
{"formula": "Co", "space_group": "P6_3/mmc", "property": "relaxed structure and ground state", "method": {"name": "vdW-DF2", "program": "VASP 6.6.1", "in_general": "The crystal is relaxed with density functional theory in VASP, a plane-wave PAW code, using vdW-DF2, a nonlocal van der Waals functional, with spin. DFT starts from a learned potential's guess (PET-MAD or PET-OMat) where that lies near the starting structure, and from the starting structure too where the guess goes far. A few collinear magnetic orders are tried wherever a moment survives, and the relaxation keeps the starting symmetry unless such an order lowers it. All this is at 0 K, for perfectly ordered crystals, without zero-point energy, spin–orbit coupling or a Hubbard U. VASP gives the energies, forces and stresses, and our own optimiser moves the atoms and the cell, with the stress corrected for the finite cutoff.", "caveats": ["This functional's exchange is a GGA's, which makes a magnetic insulator's gap far too narrow, or closes it. In our test rev-vdW-DF2 gave NiCl₂ 1.0 eV, where HSE06 gave 4.2."]}, "notes": ["This functional's exchange is a GGA's, which makes a magnetic insulator's gap far too narrow, or closes it. In our test rev-vdW-DF2 gave NiCl₂ 1.0 eV, where HSE06 gave 4.2."], "structure": {"cell": {"a": 2.554, "c": 4.122}, "sites": [["Co", "2c", "1/3", "2/3", 0.25]], "relaxed_in": "vdW-DF2", "starting_structure": "a measured one from the Crystallography Open Database", "before_relaxation": {"space_group": "P6_3/mmc", "cell": {"a": 2.507, "c": 4.07}, "sites": [["Co", "2c", "1/3", "2/3", 0.25]]}}, "values": {"volume_Å3_per_atom": 11.65, "density_g_per_cm3": 8.4, "formation_energy_eV_per_atom": 0.0, "band_gap_eV": 0.0, "magnetic_order": "ferromagnetic", "net_spin_moment_μB_per_formula_unit": 1.61, "largest_atomic_spin_moment_μB": 1.69}, "measured": ["Measured at an unlisted temperature: a = 2.507 Å and c = 4.070 Å (Taylor and Floyd, Acta Crystallographica, 1950; COD 9010967). The relaxed volume is 5.1% larger."], "notes_on_the_results": {"notes": ["Relaxed Co: space group P6_3/mmc, 2 atoms in the primitive cell, 11.65 Å³ per atom, 8.40 g/cm³", "Neighbours: Co has 12 Co (6 at 2.53 and 6 at 2.55 Å) [anticuboctahedron].", "Formation energy: 0.000 eV per atom, from ferromagnetic hcp Co (space group P6_3/mmc).", "Magnetism: ferromagnetic, with a net moment of 1.61 μB per formula unit (μ₀M = 1.611 T). The moments within atomic spheres, whose radii are about 0.4 of each atom's shortest bond and so grow with it, are Co 1.69 μB.", "This is the lowest state found from eight collinear starts. On the structure relaxed from parallel spins, rougher runs with fewer k-points give the states these energies in meV per Co, by the share of Co–Co pairs that are opposed: parallel, 0; 1/4 at 2.54 Å and 1/3 at 4.41 Å, +121; half at 2.54 Å and 4/9 at 4.41 Å (1.2 μB on Co), +197; 2/3 at 2.54 Å and 1/3 at 4.41 Å (1.1 μB on Co), +216. With each relaxed and with the full k-points, the best other state lies 103 meV per Co higher. The list leaves out further states, from +231 up.", "Band gap (vdW-DF2): none, so it is a metal. The density of states at the Fermi level, averaged over about 0.1 eV, is 0.96 per eV per atom. Its spin polarisation is 68%, in favour of the minority spin."]}, "run_times": {"this_calculation": ["VASP, vdW-DF2 single point, 12 runs (light settings): from 18 s (2 atoms, 2,025 k-points) to 4.5 min (8 atoms, 576 k-points, spin-polarised) on 16 vCPUs, summing to 13 min.", "The learned potential PET-OMat, finite-difference Hessian to precondition DFT's relaxation, 4 runs: from 8 s to 13 s (both of those: 4 atoms) on 4 vCPUs (AMD EPYC), summing to 42 s.", "VASP, vdW-DF2 relaxation, 4 runs (spin-polarised): from 2.0 min (2 atoms, 2,560 k-points, 3 steps) to 5.9 min (4 atoms, 3,024 k-points, 3 steps) on 16 vCPUs, summing to 15 min.", "VASP, vdW-DF2 single point with band energies (2 atoms, 5,733 k-points, bands at 356 k-points, spin-polarised): 86 s on 16 vCPUs (AMD EPYC).", "Together these used 8.0 vCPU-hours."]}}